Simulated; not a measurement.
{"formula": "K3Y2US6", "space_group": "C2/m", "property": "electric field gradients and quadrupole couplings", "method": {"name": "r²SCAN+rVV10", "program": "dft", "known_error": "In our tests on 74 crystals, none a known magnet or with a U, 83 quadrupole couplings lay typically 10% from the measured ones, but small ones can be far off, and in four salts with nearly degenerate d orbitals Fe's Mössbauer splittings were mostly 1.6 to 3 times too large."}, "notes": ["The gradients are for atoms at rest. Vzz is the tensor's principal value of largest size. A coupling is the size of eQVzz/h, for the isotope's tabulated quadrupole moment Q (Stone, IAEA, INDC(NDS)-0833, 2021). A site's number counts its element's sites in the structure's order.", "Spin–orbit coupling is left out, which can move the gradients at and beside U. In our tests it moved some heavy elements' by next to nothing, and Bi's in Bi₂Se₃ by over half.", "The gradients are those of the magnetic state, whose order, uneven filling of the orbitals or slight distortion can give a site a gradient or an asymmetry that the structure's symmetry forbids. Where it makes a site's atoms differ, the largest is given. An NQR line leaves out the hyperfine field of that order, which would split it.", "The remaining notes are on the crystal's structure and ground state.", "A partly filled 5f shell has several states in r²SCAN, and a calculation can end in one that is up to 0.1 eV per atom above the lowest, with another gap and another ranking of the magnetic orders.", "The ground state's moments on uranium are the spins alone, without the orbital moments that spin–orbit coupling brings. The real moments on uranium, and their order, may be quite different, or they may vanish.", "r²SCAN puts the filled 5f levels of uranium too high and the empty ones too low, so the real gap may be much wider than r²SCAN's.", "With spin–orbit coupling a gap in r²SCAN+rVV10 is usually too narrow, so it needn't be nearer the real one than the gap without.", "r²SCAN+rVV10 can choose the wrong magnetic order, or give one to a crystal that really has none."], "caution": "The crystal's structure or ground state is in some doubt; see the notes after the results.", "values": {"sites": {"K1": {"Vzz_1e21_V_per_m2": -1.74, "asymmetry": 0.0, "Vzz_axis": "at 39° to its shortest bond (to S)", "isotope": "39K", "quadrupole_coupling_size_MHz": 2.53, "highest_NQR_line_MHz": 1.27}, "K2": {"Vzz_1e21_V_per_m2": -1.69, "asymmetry": 0.03, "Vzz_axis": "at 45° to its shortest bond (to S)", "isotope": "39K", "quadrupole_coupling_size_MHz": 2.47, "highest_NQR_line_MHz": 1.23}, "Y": {"Vzz_1e21_V_per_m2": 1.74, "asymmetry": 0.01}, "U": {"Vzz_1e21_V_per_m2": null}, "S1": {"Vzz_1e21_V_per_m2": -1.03, "asymmetry": 0.23, "isotope": "33S", "quadrupole_coupling_size_MHz": 1.73, "highest_NQR_line_MHz": 0.871}, "S2": {"Vzz_1e21_V_per_m2": -1.02, "asymmetry": 0.27, "isotope": "33S", "quadrupole_coupling_size_MHz": 1.71, "highest_NQR_line_MHz": 0.867}}}, "structure": {"cell": {"a": 7.049, "b": 12.209, "c": 7.646, "beta": 107.9}, "sites": [["K", "2a", 0, 0, 0], ["K", "4g", 0, 0.3339, 0], ["Y", "4h", 0, 0.1667, 0.5], ["U", "2d", 0, 0.5, 0.5], ["S", "4i", 0.2288, 0, 0.7061], ["S", "8j", 0.2387, 0.33, 0.7062]], "relaxed_in": "r²SCAN+rVV10", "starting_structure": "a calculated one from the Alexandria database"}, "ground_state": {"method": "r²SCAN+rVV10", "program": "dft", "energy_above_hull_meV_per_atom": 7, "magnetic_order": "ferromagnetic", "kind_of_order_is_decided_in_this_method": false}, "notes_on_the_results": {"notes": ["In 10²¹ V/m², Vzz comes out as +8.53 (asymmetry 0.01) at U. That isn't given as a value, since the f shell may be partly filled, and this calculation can't be relied on for which of its orbitals are filled.", "The remaining notes are on the crystal's structure and ground state.", "The magnetic order is undecided, since the lowest states are too close to rank with confidence. The spins lie 7.0 Å or more apart and hardly couple, so they would be paramagnetic at all but the lowest temperatures.", "The gap depends on the order: in r²SCAN+rVV10 and on the same k-points, another state, with opposed spins and no net moment, has a gap that is 0.07 eV wider."]}, "run_times": {"this_property": ["r²SCAN+rVV10 single point with electric field gradients (12 atoms, 192 k-points, spin-polarised): 75 s on 16 vCPUs (Intel Xeon)."]}}